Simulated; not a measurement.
{"formula": "Li3Ce2ZrSe6", "space_group": "C2/m", "property": "band gap", "method": {"name": "HSE06, without phonons or spin–orbit coupling", "program": "dft", "known_error": "We have no test on such magnets, and in our tests on 44 magnetic insulators of 3d metals HSE06 missed the measured gap by 0.7 eV on average."}, "notes": ["Whether the gap is direct is judged in the zone of the magnetic cell, which is twice as large as the crystal's primitive cell and folds its bands.", "The remaining notes are on the crystal's structure and ground state.", "r²SCAN leaves the 4f electron of trivalent Ce at the Fermi level, which can make an insulator a metal. A partly filled 4f shell has several states in r²SCAN, and a calculation can end in one that is up to 0.1 eV per atom above the lowest.", "r²SCAN can choose the wrong magnetic order, or give one to a crystal that really has none."], "caution": "The crystal's structure or ground state is in some doubt; see the notes after the results.", "values": {"band_gap_eV": 0.46, "gap_type": "indirect", "least_direct_gap_eV": 0.49}, "structure": {"cell": {"a": 7.197, "b": 12.233, "c": 6.909, "beta": 109.32}, "sites": [["Li", "2a", 0, 0, 0], ["Li", "4g", 0, 0.3468, 0], ["Ce", "4h", 0, 0.173, 0.5], ["Zr", "2d", 0, 0.5, 0.5], ["Se", "4i", 0.2694, 0, 0.7453], ["Se", "8j", 0.2452, 0.345, 0.7593]], "relaxed_in": "r²SCAN", "starting_structure": "a calculated one from the Alexandria database"}, "ground_state": {"method": "r²SCAN", "program": "dft", "energy_above_hull_meV_per_atom": 40, "band_gap_eV": 0.07, "magnetic_order": "antiferromagnetic", "kind_of_order_is_decided_in_this_method": false}, "notes_on_the_results": {"notes": ["The remaining notes are on the crystal's structure and ground state.", "The magnetic order is undecided, since the lowest states are too close to rank with confidence."]}, "run_times": {"this_property": ["HSE06 single point with band energies, with its SCF unconverged, 2 runs (24 atoms, 12 k-points, spin-polarised): 6.2 min (bands at 5 k-points) and 6.8 min (bands at 7 k-points) on 16 vCPUs (Intel Xeon).", "HSE06 single point with band energies, 2 runs (24 atoms, 12 k-points, spin-polarised): 40 min (bands at 7 k-points) and 67 min (bands at 5 k-points) on 16 vCPUs.", "HSE06 single point with band energies (24 atoms, 12 k-points, bands at 5 k-points, spin-polarised): 22 min on 32 vCPUs (Intel Xeon).", "PBEsol+U single point, 2 runs (24 atoms, 9 k-points, spin-polarised): 55 s to 2.0 min each on 4 vCPUs (Intel Xeon).", "PBEsol+U search for the lowest filling of the orbitals (24 atoms, 9 k-points, spin-polarised, light settings): 2.8 min on 4 vCPUs (Intel Xeon).", "Together these used 44 vCPU-hours."]}}